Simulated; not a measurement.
{"formula": "CrPaO5", "space_group": "C2", "property": "Bader charges", "method": {"name": "r²SCAN, with Bader's analysis of the density", "program": "our DFT code", "known_error": "In our tests on over 100 crystals, our DFT code's and VASP's mean charges of an element differed by 0.01 e in the median, and by about 0.3 e at most, in perchlorates, where our DFT code's match a calculation with all the electrons."}, "notes": ["Sites are numbered by element in the order of the structure's list, and are given only where an element's atoms differ by 0.05 e or more.", "A Bader charge is not an oxidation state: in a salt it's usually smaller, and in an alloy it also counts how the atoms share the space.", "Our own script averages the atoms' charges, and gives any maximum of the density on a bond between two like atoms of a non-metal or metalloid to those atoms.", "The values leave out spin–orbit coupling.", "The remaining notes are on the crystal's structure and ground state.", "Few compounds of Pa have been made, so a missing competing phase is likelier than usual.", "r²SCAN can choose the wrong magnetic order, or give one to a crystal that really has none."], "caution": "The crystal's structure or ground state is in some doubt; see the notes after the results.", "values": {"mean_charges_e": {"Cr": 2.23, "Pa": 3.04, "O": -1.05}, "charges_of_unlike_sites_e": {"O1": -1.08, "O2": -1.08, "O3": -1.09, "O4": -1.16, "O5": -0.97, "O6": -0.98}, "mean_basin_volumes_Å3": {"Cr": 6.4, "Pa": 15.4, "O": 13.5}}, "structure": {"cell": {"a": 8.561, "b": 6.339, "c": 7.282, "beta": 115.15}, "sites": [["Cr", "4c", 0.0002, 0, 0.2517], ["Pa", "2a", 0, 0.5598, 0], ["Pa", "2b", 0, 0.4534, 0.5], ["O", "2a", 0, 0.9163, 0], ["O", "2b", 0, 0.0908, 0.5], ["O", "4c", 0.0105, 0.7195, 0.7097], ["O", "4c", 0.0181, 0.3258, 0.221], ["O", "4c", 0.2187, 0.0527, 0.8719], ["O", "4c", 0.2258, 0.0093, 0.3599]], "relaxed_in": "r²SCAN", "starting_structure": "a calculated one from the Alexandria database"}, "ground_state": {"method": "r²SCAN", "program": "our DFT code", "energy_above_hull_meV_per_atom": 146, "magnetic_order": "antiferromagnetic", "kind_of_order_is_decided_in_this_method": false}, "notes_on_the_results": {"notes": ["The remaining notes are on the crystal's structure and ground state.", "The crystal's relaxation began in space group C2/c with 14 atoms in the primitive cell, and didn't keep that symmetry.", "Without a U, the gap in r²SCAN of a compound with moments on an open d shell can be several times too narrow."]}, "run_times": {"this_property": ["Our DFT code, r²SCAN single point with Bader charges (28 atoms, 120 k-points, spin-polarised): 3.0 min on 16 vCPUs (Intel Xeon)."]}}